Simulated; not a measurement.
{"formula": "Pb3Bi2S6", "space_group": "Cmcm", "property": "relaxed structure and ground state", "method": {"name": "MS2", "program": "VASP 6.6.1", "in_general": "The crystal is relaxed with density functional theory in VASP, a plane-wave PAW code, using MS2, a meta-GGA functional, with spin. DFT starts from a learned potential's guess (PET-MAD or PET-OMat) where that lies near the starting structure, and from the starting structure too where the guess goes far. A few collinear magnetic orders are tried wherever a moment survives, and the relaxation keeps the starting symmetry unless such an order lowers it. All this is at 0 K, for perfectly ordered crystals, without zero-point energy, spin–orbit coupling, a Hubbard U or long-range dispersion forces. VASP gives the energies, forces and stresses, and our own optimiser moves the atoms and the cell, with the stress corrected for the finite cutoff. In our tests, runs on one structure settled in states up to 0.17 eV per atom apart, and volumes were up to 8% too small.", "caveats": ["Spin–orbit coupling, which is left out, may narrow or close this gap. In our tests on 266 insulators with bismuth, pooled over methods from PBE and r²SCAN to hybrids and G₀W₀, it took 0.45 eV off the gap in the median, and up to 1.7.", "The real crystal has Pb and Bi mixed almost equally on two sites. This is an ordered model of it, with Bi on the one that it seems to prefer."]}, "values": {"volume_Å3_per_atom": 25.75, "density_g_per_cm3": 7.22, "formation_energy_eV_per_atom": -0.447, "band_gap_eV": 0.82, "least_direct_gap_eV": 0.82, "magnetic_order": "none"}, "structure": {"cell": {"a": 4.083, "b": 13.4, "c": 20.706}, "sites": [["Pb", "4c", 0, 0.183, 0.25], ["Bi", "8f", 0, 0.0837, 0.633], ["Pb", "8f", 0, 0.3566, 0.5465], ["S", "4a", 0, 0, 0], ["S", "4c", 0, 0.8294, 0.25], ["S", "8f", 0, 0.2742, 0.1042], ["S", "8f", 0, 0.4503, 0.6643]], "relaxed_in": "MS2", "starting_structure": "a guess, made by exchanging Pb and Bi on two sites of an entry of the Crystallography Open Database", "before_relaxation": {"space_group": "Cmcm", "cell": {"a": 4.09, "b": 13.58, "c": 20.51}, "sites": [["Pb", "4c", 0, 0.1632, 0.25], ["Bi", "8f", 0, 0.082, 0.6428], ["Pb", "8f", 0, 0.3622, 0.5441], ["S", "4a", 0, 0, 0], ["S", "4c", 0, 0.81, 0.25], ["S", "8f", 0, 0.275, 0.087], ["S", "8f", 0, 0.457, 0.673]]}}, "notes_on_the_results": {"notes": ["Relaxed Pb₃Bi₂S₆: space group Cmcm, 22 atoms in the primitive cell, 25.75 Å³ per atom, 7.22 g/cm³", "Neighbours: Pb1 has 8 S (2 at 2.83, 4 at 3.24 and 2 at 3.26 Å, the nearest two 92° apart). Bi has 6 S at 2.69 to 2.97 Å [BiS₆ octahedron, uneven bonds, angles 84 to 94°]. Pb2 has 6 S at 2.74 to 3.31 Å. S1 has 4 Pb at 2.96 Å and 2 Bi at 2.97 Å. S2 has 2 Bi at 2.69 Å and 2 Pb at 2.83 Å. S3 has 2 Bi at 2.85 Å and 4 Pb (2 at 2.94, 1 at 3.26 and 1 at 3.31 Å). S4 has 3 Pb (1 at 2.74 and 2 at 3.24 Å) and 2 Bi at 2.79 Å.", "DFT ends in this structure both from the starting structure and from a learned potential's guess.", "Formation energy: −0.447 eV per atom, from fcc Pb (space group Fm-3m), rhombohedral Bi (space group R-3m) and orthorhombic S₈ (space group Fddd).", "Magnetism: no moments survive from a start with parallel spins.", "Band gap (MS2): 0.82 eV, direct, at the zone-boundary point k = (0, 1, 0). Spin–orbit coupling, which is left out, may narrow or close this gap. In our tests on 266 insulators with bismuth, pooled over methods from PBE and r²SCAN to hybrids and G₀W₀, it took 0.45 eV off the gap in the median, and up to 1.7. Here k is in the reciprocal axes of the conventional cell."]}, "run_times": {"this_calculation": ["The learned potential PET-MAD, first guess at the structure, which DFT may not use (22 atoms): 9 s on 4 vCPUs (Intel Xeon).", "VASP, MS2 single point, 2 runs (22 atoms, 12 k-points, spin-polarised, light settings): 10 to 11 min each on 4 vCPUs (AMD EPYC).", "VASP, MS2 single point (22 atoms, 40 k-points): 4.9 min on 16 vCPUs (AMD EPYC).", "The learned potential PET-OMat, finite-difference Hessian to precondition DFT's relaxation, 3 runs (22 atoms): 8 to 12 s each on 4 vCPUs (AMD EPYC), summing to 29 s.", "VASP, MS2 relaxation, 3 runs (22 atoms): from 15 min (12 k-points, 6 steps) to 21 min (24 k-points, 7 steps) on 16 vCPUs (AMD EPYC), summing to 52 min.", "VASP, MS2 single point with band energies (22 atoms, 40 k-points, bands at 75 k-points): 26 min on 16 vCPUs (AMD EPYC).", "Together these used 23 vCPU-hours."]}}